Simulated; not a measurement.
{"property": "capture of carriers at a defect's level", "host": "α-quartz SiO₂", "formula": "SiO2", "space_group": "P3_221", "defect": "C on a site of Si next to Hf on a site of Si", "symbol": "C_Si–Hf_Si", "level": "(+1/0)", "method": "Every value is calculated by DFT, and not measured, in our plane-wave PAW DFT code. Each is under its method's name: the screened hybrid HSE06; DD-r²SCAN, which is r²SCAN with a share of 1/ε∞ = 0.417 of unscreened exact exchange; the middle-range hybrid HISS; or plain r²SCAN, whose gap is too narrow. The cell has 144 sites, on r²SCAN's lattice, with one mean-value k-point and smooth cutoffs centred on 510 eV (HSE06 and HISS) and 540 eV (DD-r²SCAN and r²SCAN). Each charge's start came from a search of many sites, shapes and spins in r²SCAN and HSE06, on an earlier build. HSE06 relaxed those starts. To find two states that a downhill path joins, one charge's structure is then given the other charge and relaxed. Each method relaxed both states at those spins, and followed each along the line through the minima, with closed shells kept unpolarised. Lower electronic states were searched for at both minima's structures, and not at the other points. The points take a looser SCF tolerance than the default, which moved a test's energy by under 0.2 meV. Where the carrier leaves its orbital on the defect, the difference of the two curves is extended as a straight line. Levels have Kumagai and Oba's correction (Phys. Rev. B 89, 195205), and count from that method's own band edges. The ions beyond the cell are added, as a second vibration that a point charge displaces, to the relaxation energies, Huang–Rhys factors, light, barriers and cross-sections. Cross-sections follow Alkauskas, Yan and Van de Walle (Phys. Rev. B 90, 075202), on each method's anharmonic curves. All take HSE06's electron–phonon coupling with the bands within 26 meV of the edge, uncorrected for the cell's charge, and a point charge's Sommerfeld factor at HSE06's harmonic mean mass. That analysis is by our own code. There is no spin–orbit coupling, dispersion term, vibrational entropy or narrowing of the gap by vibrations.", "lab_check": {"result": "This kind missed most of the marks that were set before it was compared with measurements. Only its levels passed. The figures are HSE06's, mostly for Si, Ge and GaN, and no gate oxide or silicon nitride was checked.", "levels": "Passed in HSE06 and DD-r²SCAN, and missed in the other two. 55 of 57 were found, and missed by 0.13 eV on average (10% of the gap), and by up to 0.67. DD-r²SCAN's missed by 0.13, HISS's by 0.18 and r²SCAN's by 0.28. Differences within a host missed by 0.14 eV, which is 90% of their mean size, though those over 0.2 eV had the right sign in 93% of pairs. The only three in oxides (Ga₂O₃ and ZnO) were all about 0.4 eV too shallow (34 to 71% of their depth). HSE06's gaps of GaN and AlN are 8% too narrow, and the other hybrids' 5 to 16% too wide. Oxides' gaps may be further off.", "relaxation_energies": "Missed. 20 were too large by 0.17 eV on average (53% of the measured mean), as an offset and not a factor, and the other hybrids' were larger still. In GaN about 0.07 eV of that comes from how the measured ones are defined. Changes within a host were good to 28%, and those over 0.1 eV had the right sign in 96% of pairs. Ten phonon energies were 37% too low, largely as they leave out the ions beyond the cell.", "light": "Missed. All 16 energies were too low, by 0.45 eV on average (17%; DD-r²SCAN's missed by 12% and HISS's by 11%) and by up to 1.3 in ZnO, though changes over 0.2 eV within a host all had the right sign. Ten widths in GaN were within 11% on average, but their order was unreliable.", "cross_sections": "Missed badly. 30 of 44 got a value. The 16 that release under three times their relaxation energy were off by a median factor of 10, and by up to 10⁵. The other 14 were off by a median factor of about 6,000, and by up to 10¹⁰ or more, nearly all too low, as were all 7 at attractive centres.", "barriers": "Missed. The cross-sections' own had a value for only 11, which missed by 0.02 eV on average, or as much as their size. Of the 16 classical barriers on the curves, 8 were under 0.1 eV, and the rest were 0.12 to 2.3 eV. So a high barrier or a small cross-section here doesn't show that the real capture is slow."}, "known_error": "A random sample, of 69 levels of 25 defects, was repeated in HSE06 in a cell about twice as large, at one k-point. In gaps over 2 eV the levels moved by 0.3% of the gap on average, the relaxation energies by 1.5% of their mean and the barriers by 5% of theirs. In narrower gaps those were 1.3%, 7% and 27%, the last mostly in a few cases. Cross-sections typically moved under twofold, but at worst by over 10⁵ (in Ge). By the later, fuller set of those repeats, about one in nine distances between the minima, and one in seven Huang–Rhys factors, moved by 10% or more. Searching 26 crossings in all coordinates changed their barriers by about 20% of their mean, and lowered 5 by over 0.1 eV. In a small cell, VASP's HSE06 repeated 172 sums of the two relaxation energies to 0.3% of their mean in the wider gaps, and to 0.5% in the narrower. In one more it ended in another electronic state, and was 55% higher. A barrier that rests on an extended curve is rough. Searching 61 defects again, with three times the random moves, found a lower state at 7 of their 183 stable charges (4%).", "definitions": "Q is the mass-weighted distance along the straight line from the higher charge's minimum (x = 0) to the lower's (x = 1). A charge's relaxation energy is its energy at the other's structure above its own minimum. Its phonon energy is from the cell's curvature along Q about that minimum, and its Huang–Rhys factor counts the phonons in its relaxation. A barrier on the curves is the least classical energy at which the two states meet, with the carrier at its band's edge. Tunnelling or a crossing off the line can make a real activation energy far lower, and a repulsive centre's field adds to it. Marcus's is (released − λ)²/4λ, for the mean relaxation energy λ, where the two are within twofold. A capture is inverted if it releases more than the final charge's relaxation energy. Light's energies are vertical ones, between the level and that band's edge. They're given where they lie in the gap and both charges keep the carrier on the defect, and don't show that it glows. A width is at half height, for a Gaussian. It takes one vibration along the line for all those in the cell, and so is narrower than they would give wherever soft and stiff ones both take part. A cross-section is for direct capture by many phonons alone, into one final structure, and is the coefficient over √(3kT/m), with the density-of-states mass. It leaves out capture through excited or hydrogen-like states, other vibrations, Auger capture and light, so a real one can be far larger. The carrier is taken to be in its band, though many oxides trap holes by themselves. A host's atom between the sites, with an empty site beside it, has sometimes just swung aside by about 1 Å, with its bonds whole. A small v is a vacancy.", "notes_with_values_in_HSE06_unless_they_name_another_method": ["Some of these results are doubtful; see the notes after them."], "band_gap_eV": {"HSE06": 7.82, "DD-r²SCAN": 10.58, "HISS": 8.97, "r²SCAN": 6.61}, "level_above_valence_band_eV": {"HSE06": 1.14, "DD-r²SCAN": 2.93, "HISS": 1.77, "r²SCAN": 0.32}, "distance_between_the_minima_u½Å": {"HSE06": 7.76, "DD-r²SCAN": 7.95, "HISS": 7.84, "r²SCAN": 6.83}, "longest_move_of_an_atom_Å": {"HSE06": 0.41, "DD-r²SCAN": 0.42, "HISS": 0.41, "r²SCAN": 0.36}, "part_of_each_relaxation_energy_from_ions_beyond_the_cell_eV": 0.33, "states": [{"charge": 1, "net_spin_μB": 1, "structure_in_HSE06": "One C lies 0.94 Å from a 4-fold site of Si, with 3 O at 1.25 to 1.29 Å. One Hf lies 0.34 Å from a 4-fold site of Si, with 4 O at 1.90 to 2.05 Å. Those two atoms are 3.12 Å apart.", "relaxation_is_a_rough_one_from_an_extended_curve_in": "HSE06 and r²SCAN", "relaxation_energy_eV": {"HSE06": 1.66, "DD-r²SCAN": 2.02, "HISS": 1.92, "r²SCAN": 1.27}, "phonon_energy_meV": {"HSE06": 13, "DD-r²SCAN": 13, "HISS": 13, "r²SCAN": 13}, "Huang_Rhys_factor": {"HSE06": 100.0, "DD-r²SCAN": 130.0, "HISS": 120.0, "r²SCAN": 74.0}}, {"charge": 0, "net_spin_μB": 0, "structure_in_HSE06": "One C lies 0.99 Å from a 4-fold site of Si, with 3 O at 1.24 to 1.30 Å. One Hf lies 0.64 Å from a 4-fold site of Si, with 5 O at 1.90 to 2.14 Å. Those two atoms are 2.98 Å apart.", "relaxation_energy_eV": {"HSE06": 2.17, "DD-r²SCAN": 2.33, "HISS": 2.3, "r²SCAN": 1.96}, "phonon_energy_meV": {"HSE06": 25, "DD-r²SCAN": 25, "HISS": 25, "r²SCAN": 25}, "Huang_Rhys_factor": {"HSE06": 76.0, "DD-r²SCAN": 82.0, "HISS": 80.0, "r²SCAN": 68.0}}], "electron_capture": {"reaction": "C_Si–Hf_Si(+1) + e⁻ → C_Si–Hf_Si(0)", "centre": "attractive", "energy_released_eV": {"HSE06": 6.68, "DD-r²SCAN": 7.65, "HISS": 7.21, "r²SCAN": 6.29}, "barrier_on_the_curves_eV": {"HSE06": "over 2.5", "DD-r²SCAN": "over 2.5", "HISS": "over 2.5", "r²SCAN": "over 2.5"}, "Marcus's_barrier_eV": {"HSE06": "over 2.5", "DD-r²SCAN": "over 2.5", "HISS": "over 2.5", "r²SCAN": "over 2.5"}, "emitted_light_eV": {"HSE06": 4.51, "DD-r²SCAN": 5.32, "HISS": 4.9, "r²SCAN": 4.34}, "its_width_at_0_K_eV": {"HSE06": 0.58, "DD-r²SCAN": 0.59, "HISS": 0.59, "r²SCAN": 0.59}, "absorbed_light_that_frees_the_carrier_eV": {"DD-r²SCAN": 9.67}, "doubts_on_the_cross_section": "In HSE06 the capture releases over three times its relaxation energy, where one vibration gives far too little, and other routes usually take over. The coupling along the line is very weak, as it is where symmetry forbids it, so other vibrations, or a band just past the edge, may carry the capture. An attractive centre often captures much faster through its hydrogen-like states.", "direct_multiphonon_cross_section_at_300_K_cm²": {"HSE06": "under 1e-24", "DD-r²SCAN": "under 1e-24", "HISS": "under 1e-24", "r²SCAN": "under 1e-24"}, "in_HSE06": {"coupling_eV_per_u½Å": 0.0028, "coupling_taken_at": "C_Si–Hf_Si(+1)", "Sommerfeld_factor_at_300_K": 25.0}}, "hole_capture": {"reaction": "C_Si–Hf_Si(0) + h⁺ → C_Si–Hf_Si(+1)", "centre": "neutral", "energy_released_eV": {"HSE06": 1.14, "DD-r²SCAN": 2.93, "HISS": 1.77, "r²SCAN": 0.32}, "barrier_rests_on_an_extended_curve_in": "HSE06, DD-r²SCAN, HISS and r²SCAN", "barrier_on_the_curves_eV": {"HSE06": 0.06, "HISS": 0.0}, "Marcus's_barrier_eV": {"HSE06": 0.08, "DD-r²SCAN": 0.07, "HISS": 0.01, "r²SCAN": 0.26}, "emitted_light_eV": {"DD-r²SCAN": 0.91}, "its_width_at_0_K_eV": {"DD-r²SCAN": 0.61}, "absorbed_light_that_frees_the_carrier_eV": {"HSE06": 3.32, "DD-r²SCAN": 5.26, "HISS": 4.07, "r²SCAN": 2.27}, "doubts_on_the_cross_section": "The coupling along the line is very weak, as it is where symmetry forbids it, so other vibrations, or a band just past the edge, may carry the capture.", "direct_multiphonon_cross_section_at_300_K_cm²": {"HSE06": 1.7e-16, "DD-r²SCAN": 2.4e-17, "HISS": 9.3e-16, "r²SCAN": 1.7e-19}, "its_range_among_the_hybrids_in_decades": 1.6, "in_HSE06": {"coupling_eV_per_u½Å": 0.002, "coupling_taken_at": "C_Si–Hf_Si(+1)", "Sommerfeld_factor_at_300_K": 1.0, "coefficient_at_300_K_cm³_per_s": 9.8e-10, "cross_section_cm²": {"150 K": 1.5e-16, "450 K": 1.8e-16}, "its_activation_energy_near_300_K_eV": 0.0}}, "agreement_between_methods": {"the_level_lies": {"in the gap's lower half": "HSE06, DD-r²SCAN, HISS and r²SCAN"}, "the_lower_barrier_on_the_curves_is": {"the hole's": "HSE06, DD-r²SCAN, HISS and r²SCAN"}, "the_electron's_capture_is": {"inverted": "HSE06, DD-r²SCAN, HISS and r²SCAN"}, "the_hole's_capture_is": {"not inverted": "HSE06, HISS and r²SCAN", "inverted": "DD-r²SCAN"}, "range_of_λ_among_the_hybrids_as_percent_of_its_mean": 12}, "atoms_in_HSE06": {"orbital_that_takes_the_carrier": "By Löwdin's projections at x = 0.5 and one k-point, which can make like atoms differ, it has 80% on O7 (mostly p) and 8% on O9 (mostly p), and 1% on the half of the atoms that is furthest from the defect.", "bonds_and_near_distances_that_change_most_Å_from_+1_to_0": ["O7–Hf1 2.943 → 2.137", "O5–Hf1 1.899 → 2.015", "Si1–O7 1.675 → 1.603", "O1–Hf1 2.053 → 2.118", "Si1–O10 1.604 → 1.651", "Si1–O9 1.597 → 1.630"], "columns": "atom | place at x = 0, in Å from the defect's middle | move to x = 1, in Å | moments at x = 0 and 1, in μB | Bader charges likewise", "nearest_atoms": ["C1 | -0.84 1.11 0.70 | -0.06 -0.01 -0.01 | 0.00 0.00 | 2.48 2.47", "Hf1 | 0.84 -1.11 -0.70 | 0.19 0.24 0.27 | 0.00 0.00 | 2.76 2.79", "O1 | -0.55 0.32 -0.21 | -0.20 -0.07 0.02 | 0.00 0.00 | -1.31 -1.30", "O2 | -0.99 2.36 0.46 | 0.01 0.00 -0.05 | 0.00 0.00 | -1.40 -1.41", "O3 | -1.02 0.68 1.90 | -0.04 0.07 0.03 | 0.01 0.00 | -1.40 -1.42", "O4 | 1.99 -1.97 0.54 | 0.11 -0.12 0.01 | 0.00 0.00 | -1.48 -1.50", "O5 | -0.08 -2.52 -1.58 | 0.07 0.26 0.12 | 0.00 0.00 | -1.48 -1.54", "O6 | 2.01 -0.53 -2.09 | 0.10 0.06 0.12 | 0.00 0.00 | -1.48 -1.50", "O7 | 1.65 0.84 1.35 | -0.06 -0.30 -0.27 | 0.85 0.00 | -0.89 -1.57", "Si1 | 2.59 0.59 2.72 | -0.12 -0.07 -0.29 | 0.04 0.00 | 3.33 3.33", "O8 | 2.04 -0.72 3.43 | 0.02 0.00 -0.05 | 0.02 0.00 | -1.66 -1.68", "O9 | 4.04 0.41 2.07 | 0.01 -0.08 -0.02 | 0.06 0.00 | -1.64 -1.68", "O10 | 2.54 1.83 3.73 | -0.10 0.02 -0.33 | 0.00 0.00 | -1.67 -1.67"]}, "curves_in_HSE06": {"columns": "x | Q in u½Å | the cell's energy in eV above its own minimum, of C_Si–Hf_Si(+1) | of C_Si–Hf_Si(0). Brackets mark a point that the curve leaves out, as one charge's electrons are changing their state there or before it, and a dash one that wasn't obtained.", "points": ["-1.27 | -9.90 | 2.620 | 7.071", "-0.97 | -7.54 | 1.425 | 5.383", "-0.67 | -5.19 | 0.629 | 4.022", "-0.35 | -2.68 | 0.156 | 2.855", "0.00 | 0.00 | 0.000 | 1.839", "0.25 | 1.94 | 0.073 | 1.207", "0.50 | 3.88 | 0.294 | 0.650", "0.75 | 5.82 | 0.685 | 0.204", "1.00 | 7.76 | (1.096) | 0.000", "1.22 | 9.48 | (1.376) | 0.273", "1.32 | 10.22 | – | 0.634", "1.44 | 11.18 | – | 1.456", "1.55 | 12.04 | – | 2.669"]}, "host_crystal": {"primitive_cell_Å": ["4.9192 0.0000 0.0000", "-2.4596 4.2602 0.0000", "0.0000 0.0000 5.4160"], "supercell_matrix": [[-2, 1, 0], [-2, -3, 0], [2, 1, 2]], "nearest_image_Å": 13, "means_over_directions_in_r²SCAN": {"optical_permittivity": 2.4, "static_permittivity": 4.5, "mean_longitudinal_optical_phonon_meV": 124}, "masses_of_one_band_and_valley_in_HSE06": {"electron": {"density_of_states": 0.49, "harmonic_mean": 0.49}, "hole": {"density_of_states": 4.2, "harmonic_mean": 3.0}}}, "notes_on_the_results": {"notes_with_values_in_HSE06_unless_they_name_another_method": ["This C_Si–Hf_Si(0) lies 0.09 eV above the lowest that was found at that charge, and so is metastable. The level between the two charges' lowest states is at 1.06 eV from the valence band's edge.", "In HISS the carrier changes its orbital on the defect between the minima. The curves keep to one orbital, so barriers beyond that change are less sure.", "A level that involves a strongly relaxed state can depend on the cell. "]}, "run_times": ["HSE06 relaxation and search for lower electronic states in our DFT code, 4 runs (144 atoms): 18 to 34 s each on one H100.", "HSE06 in our DFT code: both charges' relaxations, the points of both curves, and the searches for lower electronic states (144 atoms): 206 s on one H100.", "HSE06 relaxation of the perfect supercell, and band edges in the primitive cell, in our DFT code (144 atoms): 15 s on one H200.", "HSE06 electron–phonon couplings with the band edges in our DFT code (144 atoms): 124 s on one H100.", "DD-r²SCAN in our DFT code: both charges' relaxations, the points of both curves, and the searches for lower electronic states (144 atoms): 278 s on one H100.", "DD-r²SCAN relaxation of the perfect supercell, and band edges in the primitive cell, in our DFT code (144 atoms): 14 s on one H200.", "HISS in our DFT code: both charges' relaxations, the points of both curves, and the searches for lower electronic states (144 atoms): 235 s on one H100.", "HISS relaxation of the perfect supercell, and band edges in the primitive cell, in our DFT code (144 atoms): 24 s on one H200.", "r²SCAN in our DFT code: both charges' relaxations, the points of both curves, and the searches for lower electronic states (144 atoms): 730 s on 32 vCPUs (AMD EPYC 9755).", "r²SCAN relaxation of the perfect supercell, and band edges in the primitive cell, in our DFT code (144 atoms): 10 s on 32 vCPUs (AMD EPYC)."]}